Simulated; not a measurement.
{"formula": "Sr2GeO4", "space_group": "Fddd", "property": "point defect", "of": {"defect": "Tb on Sr's site"}, "method": {"name": "r²SCAN supercell at one k-point, searched from several starting structures in PBEsol, corrected for its size, and set against HSE06's band edges, with the 4f electrons of Tb held in the core, as many as Tb³⁺ has", "program": "VASP 6.6.1, with our DFT code for the band edges and the permittivity, and pydefect 0.10.1 for the correction", "known_error": "This sort of defect wasn't checked systematically, but donors' levels deeper than 0.1 eV were 0.4 eV from measured ones on average, and anion vacancies' 0.6 eV; any level at which the 4f shell of Tb gains or loses an electron is missing, and so is any charge that needs one; formation energies were 0.5 eV off for Schottky and Frenkel pairs, nearly all in halides, and a like calculation of neutral oxygen vacancies was 0.8 eV off."}, "notes": ["Charges from +1 to −1 were calculated, in a supercell of 56 atoms whose images lie 10.5 Å apart. There, at one mean-value k-point, away from Γ, VASP relaxed eleven defect structures with PBEsol, and then, with r²SCAN, the best at each charge that the defect held. A relaxation stops, often at its first step in the second functional, once it is predicted to gain under 4 meV more in the first or 8 meV in the second, and that gain is counted. One that runs out of steps may have up to 50 meV left. The size correction (after Kumagai and Oba) uses a static permittivity of 7.5 to 9.4 by axis.", "The competing phases have Tb only as trivalent, so a real phase with another valence could raise the defect's least cost.", "The remaining notes are on the crystal's structure and ground state.", "The gap in r²SCAN is typically 20 to 30% too narrow, by our tests."], "caution": "Some of these results are doubtful; see the notes after them.", "structure": {"origin_choice": 2, "cell": {"a": 6.574, "b": 10.463, "c": 13.05}, "sites": [["Sr", "16f", 0.125, 0.439, 0.125], ["Ge", "8a", 0.125, 0.125, 0.125], ["O", "32h", 0.0327, 0.2689, 0.4441]], "relaxed_in": "r²SCAN", "starting_structure": "a calculated one from the Alexandria database"}, "values": {"host_band_gap_eV": 5.23, "stable_charges": null, "transition_levels": [{"charges": "+1/0", "above_valence_band_eV": null, "below_conduction_band_eV": null}, {"charges": "0/-1", "above_valence_band_eV": null, "below_conduction_band_eV": null}], "formation_energy_with_fermi_level_at_valence_band_top_eV": {"+1": -2.99, "0": null, "-1": 6.61}, "formation_energy_with_fermi_level_in_mid_gap_eV": -0.37, "growth_for_these_energies": {"favours_the_defect": "most", "chemical_potentials_from_elements_at_0_K_eV": {"Tb": -4.99, "Sr": -3.28}, "in_equilibrium_with": ["elemental Ge", "solid Tb₄GeO₈ (structure by analogy)"]}, "unpaired_electrons_outside_4f_shells": {"+1": 0, "0": 1, "-1": 0}}, "ground_state": {"method": "r²SCAN", "program": "our DFT code", "energy_above_hull_meV_per_atom": 22, "magnetic_order": "none"}, "notes_on_the_results": {"notes": ["Aligned by the mean electrostatic potential, HSE06's valence-band top lies 0.80 eV below r²SCAN's, and its conduction-band bottom 0.27 eV above r²SCAN's, whose gap is 4.17 eV with the supercell's settings. Unless it is said below, a deep level stays put while those edges move, so its depth changes by that edge's shift.", "The charges' crossing (+1/−1) lies 4.80 eV above the valence-band top.", "At a charge of +1, it has 6 O at 2.30 to 2.35 Å, where Sr had 6 O at 2.48 to 2.57 Å. At a charge of −1, it has 6 O at 2.06 to 2.56 Å, where Sr had 6 O at 2.48 to 2.57 Å, and one O atom has moved 1.5 Å off its site. At a charge of 0 the defect has the localised electron. 32% of its orbital is on one Ge, with 50% in all on three O nearby. The Ge's 4 bonds to O, of 1.77 to 1.80 Å, lengthen by between 0.06 and 0.15 Å. The Ge moves 0.32 Å relative to those neighbours.", "The following capture's numbers are only for information, and aren't settled, since the energy of one of its two charges isn't. At a charge of 0 the defect can capture a hole from the valence-band top, which frees 4.40 eV. The atoms then move, by 5.1 amu^½ Å in mass-weighted distance, and give 2.19 eV to phonons, so the emission peaks at 2.21 eV. Of that relaxation, 0.37 eV is the correction for the cell's size, mostly for the ions' polarisation beyond it. The motion and its forces are only those within the cell. By the forces that set off that motion, the phonons' mean energy is 49 meV, and so the Huang–Rhys factor is 44. That makes the band 0.78 eV wide at half its height in the cold, and 0.90 eV at 300 K. The two states' parabolas cross 0.56 eV up, which is the classical barrier to capture without light. Any error in HSE06's gap passes into these energies.", "The 4f electrons of Tb are held in the core, so any band edge, level or trapping that they would bring is left out. At a charge of −1 the extra electrons spread widely from each of the search's usual starting structures that settled in PBEsol, whose conduction band lies too low. So four distorted starting structures were relaxed again at a k-point where that band lies 0.81 eV higher. The lowest structure that kept those electrons localised was relaxed in r²SCAN at the usual k-point, and kept them there too.", "At a charge of 0 the electron is loosely trapped. In our tests such ones came out up to 1.1 eV deeper than in HSE06, so that charge's energy and levels aren't settled.", "These numbers aren't settled, and are only for information. The charges that came out stable are +1, 0 and −1. With the Fermi level at the valence-band top, the formation energy came out at 1.41 eV at a charge of 0. A localised carrier's energy is from an orbital of the distorted cell without it, and moves with its band edge from r²SCAN to HSE06. Counted from the valence-band top, the runs put the level (+1/0) at 4.40 eV and the level (0/−1) at 5.20 eV.", "O₂ is taken as no richer than at 1000 K and 1 bar, and all else is at 0 K. With the Fermi level less than 2.99 eV above the valence-band top its energy is below zero, so it would form until it had pushed the Fermi level back.", "Only the nearest neighbours are listed, so longer bonds may be left out. HSE06 often makes so wide a gap too narrow, by a few tenths of an eV or, in the widest, by over 2 eV, so levels may lie further from one edge or both than is given, and one just inside the true gap may be missed. The edges' error also passes into the formation energies of charged states, and of those with a shallow or localised carrier.", "The remaining notes are on the crystal's structure and ground state.", "The crystal lies 22 meV per atom above another structure of this formula, one from the Materials Project in space group Pna2_1."]}, "run_times": {"this_property": ["Our DFT code, r²SCAN single point (14 atoms, 45 k-points): 10 s on 4 vCPUs (AMD EPYC).", "Our DFT code, HSE06 single point with band energies (14 atoms, 3×3×3 k-mesh, bands at 2 k-points): 27 s on 16 vCPUs (AMD EPYC).", "Our DFT code, r²SCAN single point with band energies (14 atoms, 5×5×5 k-mesh, bands at 4 k-points): 11 s on 4 vCPUs (AMD EPYC).", "Our DFT code, r²SCAN DFPT Γ-point phonons, permittivity and Born charges with their ground state (14 atoms, 45 k-points, further k-points of its own for the field's response): 28 s on 16 vCPUs (AMD EPYC).", "pydefect, finite-size charge corrections, 15 runs: 2 to 3 s each on 4 vCPUs (AMD EPYC), summing to 38 s.", "Its runs, timed or not, include those on the perfect crystal, and any on an element, but not those behind its hull of competing phases."]}}